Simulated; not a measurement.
{"formula": "Ag2CuHF6", "space_group": "Pmn2_1", "property": "magnetic ground state among collinear orders", "method": {"name": "r²SCAN", "program": "dft", "known_error": "On insulators without a U in our tests, it told rightly whether a magnet has a net moment or is an antiferromagnet in 124 of 135, missed measured ordered moments by 0.4 μB on average, and gave an order to 9 of 22 that really have none. Its competing phases and elements may have used any of our builds. Put on one zero, their energies agreed within 0.13 meV per atom in nine of ten, but about one magnetic run in fifty ended in another state."}, "notes": ["The moments are spins alone, and a site's is that within a sphere whose radius is about 0.4 of its atom's shortest bond.", "A label such as F3 counts that element's sites, in the structure's order."], "caution": "Some of these results are doubtful; see the notes after them.", "structure": {"cell": {"a": 9.369, "b": 6.049, "c": 4.601}, "sites": [["Ag", "4b", 0.1991, 0.2294, 0], ["Cu", "2a", 0, 0.7149, 0.0311], ["H", "2a", 0, 0.1778, 0.5185], ["F", "2a", 0, 0.0835, 0.3374], ["F", "2a", 0, 0.3043, 0.7602], ["F", "4b", 0.1417, 0.5603, 0.228], ["F", "4b", 0.1446, 0.8734, 0.837]], "relaxed_in": "r²SCAN", "starting_structure": "a calculated one from the Alexandria database"}, "values": {"magnetic_order": "ferrimagnetic", "kind_of_order_is_decided_in_this_method": true, "net_moment_μB_per_formula_unit": 0.0, "site_moments_μB": {"Ag": -0.28, "Cu": 0.66, "F3": 0.03, "F2": -0.09}, "list_of_orders": [{"order": "the ground state's order (spins opposed in all of the Ag–Cu pairs at 3.59 Å, all at 3.67 Å and none of the Ag–Ag pairs at 5.78 Å)", "energy_meV_per_magnetic_atom": 0}, {"order": "spins opposed in half of the Ag–Cu pairs at 3.59 Å, all at 3.67 Å and none of the Ag–Ag pairs at 5.78 Å", "energy_meV_per_magnetic_atom": 2.5}, {"order": "spins opposed in none of the Ag–Cu pairs at 3.59 Å, all at 3.67 Å and none of the Ag–Ag pairs at 5.78 Å", "energy_meV_per_magnetic_atom": 6.7}]}, "ground_state": {"method": "r²SCAN", "program": "dft", "energy_above_hull_meV_per_atom": 46}, "notes_on_the_results": {"notes": ["By their coarse meshes of k-points, the list's energies can be several meV off.", "The crystal's relaxation began in space group P2_1/c with 20 atoms in the primitive cell, and didn't keep that symmetry.", "This is the lowest state found from 25 collinear starts. The list's distances and energies, per Cu, are from rougher runs with fewer k-points, on the structure to which parallel spins first relaxed. Some spins of a parallel start turned over by themselves, so there is no relaxed parallel state to compare with. The list leaves out further states, from +31 up.", "The state that parallel spins led to gains 36 meV per Cu by a distortion that changes the crystal's symmetry, to which an opposed order led.", "Without a U, the gap in r²SCAN of a compound with moments on an open d shell can be several times too narrow."]}}